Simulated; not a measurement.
{"material": "amorphous Zn₄₁In₃₈Sn₂₁ oxide", "nominal_atomic_percent": {"In": 15.83, "O": 58.33, "Sn": 8.75, "Zn": 17.08}, "how_its_cells_were_made": "The learned potential PET-MAD-S 1.6 cooled 6 melts of about 101 atoms (starting temperature 3400 to 3800 K) at 75 to 83 K/ps, with its pressure corrected to DFT's, to 45% of their starting temperature, and then to 300 K in a few ps. VASP, in r²SCAN+rVV10 without spin, then relaxed each glass's atoms and volume at 0 K. Springs kept the hot anions from pairing. So fast a quench leaves more disorder than a real glass has, and the composition may really crystallise or unmix.", "cells": 6, "density": {"method": "The volume that VASP's r²SCAN+rVV10 gave after the learned potential's quench.", "known_error": "It was 4% from the measured density (root mean square) in 45 oxide glasses and dense films.", "g_per_cm3": 6.5}, "thermal_conductivity": {"method": "Calculated by the harmonic theory of Allen and Feldman, in r²SCAN+rVV10 without spin, by our plane-wave PAW DFT code. That relaxed each cell's atoms again at its volume, to 0.003 eV/Å, and found its force constants by perturbation theory, at 500 eV and Γ. They were interpolated to 4×4×4 wavevectors, with the long-ranged forces of the Born charges. A mode's diffusivity sums its couplings to the others by the heat flux, and we gave that sum's delta function a Gaussian's standard deviation of 0.94 to 1 meV, which is four spacings of the lower half of the modes. The modes have Bose–Einstein statistics, and the structure is frozen at every temperature. Anharmonicity, the long free paths of sound waves, any electrons' heat and a film's interfaces are left out.", "known_error": "It usually reads low, and it failed its check on films. For about 55 bulk oxide glasses at room temperature, it gave a median 0.8 of the measured value, and 0.65 to 1.1 for eight in ten. About a quarter of those were measured as diffusivities, which we multiplied by our own heat capacities. For 19 oxide and nitride films the median was 0.8 too, but that range was 0.5 to 1.6, and it predicted the changes between one laboratory's films no better than assuming none. In–Zn and In–Ga–Zn oxides read 0.45 to 0.75, and no oxide of Hf or Zr could be checked. Other temperatures are nearly unchecked, and the cold values can be much lower still, as Si₃N₄'s was at 100 K.", "numerical_tests": "In tests on three to fourteen oxide cells each, other k-points, a higher cutoff or HSE06 moved the value at 300 K by under 2%. Twice the atoms moved Al₂O₃'s by 2%, and SiO₂'s by −1 ± 8%. VASP's force constants, with our own sum, agreed within 3% in two cells.", "at_300_k_w_per_m_k": 0.806, "its_standard_error_over_the_cells": 0.009, "by_cell_at_300_k_w_per_m_k": {"1": 0.83, "2": 0.785, "3": 0.835, "4": 0.798, "5": 0.81, "6": 0.779}, "thermal_diffusivity_at_300_k_mm2_per_s": 0.309, "by_temperature_w_per_m_k": {"100 K": 0.464, "150 K": 0.603, "200 K": 0.698, "250 K": 0.762, "300 K": 0.806, "400 K": 0.859, "500 K": 0.887, "600 K": 0.904}}, "minimum_thermal_conductivity": {"method": "Cahill and Pohl's formula, for comparison, with the speeds of sound from Voigt's averages of VASP's r²SCAN+rVV10 elastic constants. For those a learned potential proposed how the ions follow a strain.", "known_error": "For about 75 oxides and nitrides, the value at 300 K was a median 1.0 times the measured one, and 0.7 to 1.6 for eight in ten. Such cells' Young's moduli average about a fifth under the measured ones, so the speeds are probably a tenth low.", "longitudinal_and_transverse_speeds_km_per_s": [5.07, 2.48], "at_300_k_w_per_m_k": 0.92, "at_high_temperature_w_per_m_k": 1.0}, "thermodynamics": {"method": "Our harmonic sums over the same r²SCAN+rVV10 modes of our DFT code, at constant volume.", "known_error": "They weren't checked against measurements. They leave out anharmonicity, expansion, the glass transition and the configurational entropy.", "heat_capacity_j_per_g_k": {"100 K": 0.184, "150 K": 0.265, "200 K": 0.326, "250 K": 0.371, "300 K": 0.402, "400 K": 0.441, "500 K": 0.463, "600 K": 0.476}, "vibrational_entropy_at_300_k_j_per_k_and_mole_of_atoms": 22.3, "zero_point_energy_mev_per_atom": 60.9}, "vibrations": {"method": "Our sums over the same harmonic r²SCAN+rVV10 modes and Allen–Feldman diffusivities of our DFT code, with the cells pooled. A participation ratio is 1 where all atoms share a mode's energy equally.", "known_error": "They weren't checked against measurements. In four cells of various glasses, VASP's wavenumbers agreed within about 5 cm⁻¹ (root mean square). So small a cell describes the lowest band poorly, and overstates a localised mode's participation ratio.", "columns": ["per cent of the modes", "their mean diffusivity in mm²/s", "per cent of the conductivity at 300 K", "their mean participation ratio at Γ", "per cent of the infrared intensity at Γ, by the Born charges of every cell"], "by_wavenumber_per_cm": {"0 to 50": [2.0, 0.836, 6.8, 0.21, 0.3], "50 to 100": [9.9, 0.461, 18.4, 0.29, 1.5], "100 to 150": [12.4, 0.398, 19.6, 0.31, 2.2], "150 to 200": [10.1, 0.362, 14.2, 0.37, 4.5], "200 to 250": [8.9, 0.272, 9.1, 0.38, 5.6], "250 to 300": [7.0, 0.186, 4.7, 0.32, 9.1], "300 to 350": [6.4, 0.205, 4.4, 0.27, 11.9], "350 to 400": [6.1, 0.222, 4.3, 0.26, 15.3], "400 to 450": [6.9, 0.252, 5.1, 0.27, 16.2], "450 to 500": [6.7, 0.256, 4.7, 0.27, 11.9], "500 to 550": [6.5, 0.226, 3.7, 0.26, 6.6], "550 to 600": [5.9, 0.198, 2.6, 0.21, 6.3], "600 to 650": [5.1, 0.16, 1.7, 0.16, 4.1], "650 to 700": [3.7, 0.106, 0.7, 0.1, 2.8], "700 to 750": [1.9, 0.052, 0.2, 0.06, 1.3], "750 to 800": [0.3, 0.017, 0.0, 0.02, 0.4], "800 to 850": [0.1, 0.001, 0.0, 0.02, 0.0]}}, "dielectric_response": {"method": "Perturbation theory in r²SCAN+rVV10 by our DFT code, on a shifted 2×2×2 mesh, with the ions' part from the harmonic modes at Γ. One soft mode can dominate that part in a cell, so these are medians over every cell.", "known_error": "These weren't themselves checked against measurements. In 356 oxide cells both constants were a median 2% above those of a method in VASP, whose static constant erred by about 25% against measured oxides. That one was 1.6 to 1.8 times too high for five of nine films with much La or Zr, and only 0.4 to 0.6 of the four highest measured constants, those of Nb₂O₅, SrTa₂O₆, LaLuO₃ and a bismuth borate.", "electronic_dielectric_constant": 4.44, "static_dielectric_constant": 15.7, "mean_born_charges_e": {"In": 3.26, "O": -2.12, "Sn": 3.99, "Zn": 2.18}}, "run_times": ["r²SCAN+rVV10 relaxation, perturbation theory with a field and Allen–Feldman sums in our DFT code, 6 runs (98 to 103 atoms): 599 to 662 s each on 16 vCPUs (AMD EPYC)."]}